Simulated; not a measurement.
{"property": "binding energies and charge levels of a defect pair", "host": "monoclinic ZrO₂", "formula": "ZrO2", "space_group": "P2_1/c", "defect": "Ti on a site of Zr next to Y on a site of Zr", "symbol": "Ti_Zr–Y_Zr", "method": "The defects' values and the gaps are calculated by DFT, and not measured. The main ones are the hybrid HSE06's, with PBE0's and r²SCAN's beside them where those were obtained. The program is the DFT code, a plane-wave PAW code, at 420 eV, with one mean-value k-point in each supercell. In every functional the cell is held at r²SCAN's lattice, and the host's sites and the distances between them are r²SCAN's. At each charge r²SCAN relaxed many starts in the small cell (sites, bonds made or broken, spins and random moves), and the best of those in the main cell. HSE06 then relaxed the best few at the charges that might be stable, with further starts where a carrier might settle on one atom. PBE0, whose gap is wider, relaxed HSE06's lowest states again. Charged cells have Kumagai and Oba's correction (Phys. Rev. B 89, 195205), by our own code, with the static permittivity. Band edges are the perfect crystal's in the same functional, a hybrid's from a coarse mesh plus r²SCAN's change to a fine one, and they aren't shifted to the measured gap. As a check of the size, r²SCAN's lowest structures were relaxed again in the large cell. There is no spin–orbit coupling, dispersion term or vibrational energy. Each run's spin is collinear and fixed. Open shells with no net spin were tried only on dangling bonds in a covalent crystal, or where some moments had turned over by themselves. Holes on separate anions were mostly tried only with parallel spins, so their net spin is undecided.", "known_error": "Against 60 measured levels of pairs, most of them in Si and none a deep one in an oxide, this method's HSE06 missed by 0.09 eV on average and by at most 0.42, so close levels or spins may be in the wrong order, and 14 of the 60 came out metastable or at or beyond a band's edge. Against 18 measured binding energies HSE06 missed by 0.21 eV on average and by at most 0.74, nearly always binding too strongly. Other functionals' values weren't checked against measurements. Levels in wide-gap oxides and nitrides are probably less sure, since they move with the share of exact exchange. The large cell moved about 95% of r²SCAN's levels and bindings by 0.09 eV or less, though it tends to move a layered host's further. Searching 61 defects again, with three times the random moves, found a lower state in HSE06 for 5 of them, by 0.2 to 0.5 eV, and at 7 of 183 stable charges.", "definitions": "The two parts are nearest neighbours of their kinds of site, and an interstitial lies beside its partner or on an atom beside it. A binding energy is the separate parts' energy less the pair's, so it's positive where they attract. At a fixed charge the parts share it in the cheapest way that their counted states allow, which may leave a hole (h⁺) or an electron (e⁻) to the crystal. At a given Fermi level each has its own stable charge, and electrons come and go at that level. A neutral defect is the lowest of its neutral state and its charged ones with their carriers given to the crystal, at the band's edge or self-trapped. Each charge has the lowest sites, shape and spin that were found for it, so a level may join states on unlike sites. Levels are thermodynamic. Stable charges, structures and unlabelled values are HSE06's. A level at or just beyond an edge is of a localised state, and may lie inside the real gap, above all where HSE06's is too narrow. Another functional's values are for the same charges, from its own valence band, and may lie outside its own gap. They're left out where no such state was obtained in it, or its lowest isn't counted. A state isn't counted if a carrier has over 30% of its weight spread on the far half of the atoms, so shallow, hydrogen-like levels are missing, and such a donor or acceptor shows as charged across the gap. Nor is one in which the host breaks down at an extreme charge, by joining its anions with more holes than the parts bring or by further atoms leaving their sites, though most that have a milder charge's shape do count, as do most pairs with v_O at +2. Such states weren't searched in full. A state's energy is its cell's less the perfect cell's, with its electrons exchanged at the valence band's top and no reservoir for its atoms. Its nearest atoms are in Å from its middle. An atom's moment is the spin in its share of the cell, which can be a neighbour's dangling bond's. A small v is a vacancy.", "notes_with_values_in_HSE06_unless_they_name_another_method": ["Some of these results are doubtful; see the notes after them."], "band_gap_eV": {"HSE06": 5.21, "PBE0": 5.97, "r2SCAN": 4.16}, "binding_energies": {"at_fixed_charge": [{"reaction": "Ti_Zr(+1) + Y_Zr(0) → Ti_Zr–Y_Zr(+1)", "binding_eV": {"HSE06": 0.35, "PBE0": 0.35}}, {"reaction": "Ti_Zr(0) + Y_Zr(0) → Ti_Zr–Y_Zr(0)", "binding_eV": {"HSE06": 0.43, "PBE0": 0.43}}, {"reaction": "Ti_Zr(0) + Y_Zr(-1) → Ti_Zr–Y_Zr(-1)", "binding_eV": {"HSE06": 0.19, "PBE0": 0.2, "r2SCAN": 0.16, "r2SCAN_in_the_large_cell": 0.16}}, {"reaction": "Ti_Zr(-1) + Y_Zr(-1) → Ti_Zr–Y_Zr(-2)", "binding_eV": {"HSE06": -0.11, "PBE0": -0.11, "r2SCAN": -0.11, "r2SCAN_in_the_large_cell": -0.13}}], "by_fermi_level_in_HSE06": [{"fermi_level": "the host's own trapped hole's", "reaction": "Ti_Zr(+2) + Y_Zr(+1) + 2 e⁻ → Ti_Zr–Y_Zr(+1)", "doubt": "Undecided, since in HSE06 it would move by -1.2 eV with the rearranged states that aren't counted.", "binding_eV": {"HSE06": 0.17}}, {"fermi_level": "mid-gap", "reaction": "Ti_Zr(0) + Y_Zr(-1) → Ti_Zr–Y_Zr(-1)", "binding_eV": {"HSE06": 0.19}}, {"fermi_level": "the conduction band's bottom", "reaction": "Ti_Zr(-2) + Y_Zr(-1) → Ti_Zr–Y_Zr(-2) + e⁻", "binding_eV": {"HSE06": -0.21}}], "between_neutral_defects_in_HSE06": {"binding_eV": {"HSE06": 0.43}, "with_their_carriers_in_the_crystal": []}, "further_apart_in_r2SCAN": {"charge": -1, "about": "Some pairings beyond nearest neighbours, on the nearest pair's kinds of site, each relaxed once at its spin, with no search. A negative energy means that it's bound more strongly.", "pairings": [{"sites_apart_Å": 4.56, "energy_above_the_nearest_pair_eV": {"r2SCAN": 0.15}}]}}, "stable_charges_in_HSE06": [1, 0, -1, -2], "charge_transition_levels": [{"transition": "(+1/0)", "above_valence_band_eV": {"HSE06": 0.32, "PBE0": 0.7}, "below_conduction_band_in_HSE06_eV": 4.89}, {"transition": "(0/-1)", "above_valence_band_eV": {"HSE06": 0.71, "PBE0": 1.09, "r2SCAN": 0.11, "r2SCAN_in_the_large_cell": 0.12}, "below_conduction_band_in_HSE06_eV": 4.49}, {"transition": "(-1/-2)", "above_valence_band_eV": {"HSE06": 4.01, "PBE0": 4.39, "r2SCAN": 3.62, "r2SCAN_in_the_large_cell": 3.64}, "below_conduction_band_in_HSE06_eV": 1.19}], "parts_alone": {"Ti_Zr": {"stable_charges_in_HSE06": [2, 1, 0, -1, -2], "charge_transition_levels": [{"transition": "(+2/+1)", "above_valence_band_eV": {"HSE06": 0.23, "PBE0": 0.61}, "below_conduction_band_in_HSE06_eV": 4.98}, {"transition": "(+1/0)", "above_valence_band_eV": {"HSE06": 0.39, "PBE0": 0.78, "r2SCAN": -0.24}, "below_conduction_band_in_HSE06_eV": 4.82}, {"transition": "(0/-1)", "above_valence_band_eV": {"HSE06": 3.71, "PBE0": 4.09, "r2SCAN": 3.35, "r2SCAN_in_the_large_cell": 3.35}, "below_conduction_band_in_HSE06_eV": 1.5}, {"transition": "(-1/-2)", "above_valence_band_eV": {"HSE06": 5.11, "PBE0": 5.51, "r2SCAN": 4.25, "r2SCAN_in_the_large_cell": 4.25}, "below_conduction_band_in_HSE06_eV": 0.1}]}, "Y_Zr": {"stable_charges_in_HSE06": [1, 0, -1], "charge_transition_levels": [{"transition": "(+1/0)", "above_valence_band_eV": {"HSE06": 0.31, "PBE0": 0.68}, "below_conduction_band_in_HSE06_eV": 4.9}, {"transition": "(0/-1)", "above_valence_band_eV": {"HSE06": 0.48, "PBE0": 0.86}, "below_conduction_band_in_HSE06_eV": 4.73}]}}, "states": [{"method": "HSE06", "charge": 1, "stable_for_fermi_levels_eV": [0.0, 0.32], "net_spin_μB": 2, "structure": "One Ti lies on a 7-fold site of Zr, with 6 O at 1.85 to 2.15 Å. One Y lies on a 7-fold site of Zr, with 7 O at 2.20 to 2.46 Å. Those two atoms are 3.86 Å apart. Its largest moments, in μB, are 0.77 on O, 0.72 on O and 0.20 on O.", "energy_eV": {"HSE06": 2026.028}, "of_which_Kumagai_Oba_correction_eV": 0.012, "nearest_atoms": ["Ti 1.39 1.30 -0.31", "Y -1.39 -1.30 0.31", "O -0.17 2.28 -0.44", "O 0.73 -0.12 0.70", "O 0.72 0.52 -1.97", "O 2.19 2.45 1.22", "O 2.57 2.71 -1.35", "O 3.01 0.08 -1.04", "O -2.14 0.16 -1.16", "O -0.54 -2.19 2.17", "O -0.03 -2.87 -0.55", "O -2.56 0.19 1.56", "O -2.99 -2.58 1.34", "O -2.52 -2.52 -1.37", "O 2.83 -0.09 1.74"], "next_state_found": {"method": "HSE06", "higher_by_eV": {"HSE06": 0.09}, "net_spin_μB": 2, "structure": "One Ti lies on a 7-fold site of Zr, with 6 O at 1.84 to 2.16 Å. One Y lies on a 7-fold site of Zr, with 7 O at 2.15 to 2.53 Å. Those two atoms are 3.90 Å apart. Its largest moments, in μB, are 0.80 on O, 0.66 on O and 0.27 on O."}}, {"method": "HSE06", "charge": 0, "stable_for_fermi_levels_eV": [0.32, 0.71], "net_spin_μB": 1, "structure": "One Ti lies on a 7-fold site of Zr, with 6 O at 1.85 to 2.14 Å. One Y lies on a 7-fold site of Zr, with 7 O at 2.16 to 2.47 Å. Those two atoms are 3.88 Å apart. Its largest moments, in μB, are 0.71 on O and 0.21 on O.", "energy_eV": {"HSE06": 2026.346}, "of_which_Kumagai_Oba_correction_eV": 0, "nearest_atoms": ["Ti 1.37 1.34 -0.30", "Y -1.37 -1.34 0.30", "O -0.19 2.31 -0.43", "O 0.72 -0.08 0.71", "O 0.69 0.55 -1.97", "O 2.17 2.49 1.22", "O 2.54 2.75 -1.34", "O 2.98 0.13 -1.03", "O -0.18 -2.96 -0.47", "O -2.15 0.17 -1.15", "O -0.61 -2.09 2.27", "O -3.02 -2.55 1.35", "O -2.59 0.22 1.57", "O -2.59 -2.48 -1.37", "O 2.81 -0.04 1.74"], "next_state_found": {"method": "HSE06", "higher_by_eV": {"HSE06": 0.21}, "net_spin_μB": 1, "structure": "One Ti lies on a 7-fold site of Zr, with 7 O at 1.81 to 2.69 Å. One Y lies on a 7-fold site of Zr, with 7 O at 2.16 to 2.34 Å. Those two atoms are 3.79 Å apart. Its largest moments, in μB, are 0.83 on O."}}, {"method": "HSE06", "charge": -1, "stable_for_fermi_levels_eV": [0.71, 4.01], "net_spin_μB": 0, "structure": "One Ti lies on a 7-fold site of Zr, with 7 O at 1.80 to 2.63 Å. One Y lies on a 7-fold site of Zr, with 7 O at 2.17 to 2.36 Å. Those two atoms are 3.81 Å apart.", "energy_eV": {"HSE06": 2027.059}, "of_which_Kumagai_Oba_correction_eV": 0.138, "nearest_atoms": ["Ti 1.38 1.29 -0.25", "Y -1.38 -1.29 0.25", "O 0.50 -0.04 0.58", "O -0.15 2.38 -0.49", "O 0.72 0.62 -2.02", "O 2.15 2.62 1.16", "O 2.98 0.21 -1.08", "O -0.17 -2.92 -0.53", "O -2.15 0.23 -1.21", "O -0.57 -2.03 2.21", "O -3.02 -2.50 1.30", "O 2.60 2.85 -1.42", "O -2.58 0.28 1.52", "O -2.58 -2.43 -1.44", "O 2.79 0.09 1.63"], "next_state_found": {"method": "HSE06", "higher_by_eV": {"HSE06": 0.12}, "net_spin_μB": 0, "structure": "One Ti lies on a 7-fold site of Zr, with 7 O at 1.85 to 2.43 Å. One Y lies on a 7-fold site of Zr, with 7 O at 2.17 to 2.37 Å. Those two atoms are 3.24 Å apart."}}, {"method": "HSE06", "charge": -2, "stable_for_fermi_levels_eV": [4.01, 5.21], "net_spin_μB": 1, "structure": "One Ti lies on a 7-fold site of Zr, with 7 O at 1.94 to 2.49 Å. One Y lies on a 7-fold site of Zr, with 7 O at 2.18 to 2.38 Å. Those two atoms are 3.85 Å apart. Its largest moments, in μB, are 0.89 on Ti.", "energy_eV": {"HSE06": 2031.072}, "of_which_Kumagai_Oba_correction_eV": 0.434, "nearest_atoms": ["Ti 1.42 1.28 -0.24", "Y -1.42 -1.28 0.24", "O 0.44 -0.18 0.59", "O -0.24 2.43 -0.51", "O 0.66 0.58 -2.07", "O 3.01 0.16 -1.16", "O -0.23 -2.95 -0.53", "O 2.11 2.75 1.24", "O -2.21 0.23 -1.23", "O -0.64 -2.04 2.23", "O 2.57 2.85 -1.41", "O -3.09 -2.50 1.29", "O -2.63 0.29 1.51", "O -2.63 -2.43 -1.46", "O 2.73 0.16 1.55"], "next_state_found": {"method": "HSE06", "higher_by_eV": {"HSE06": 0.03}, "net_spin_μB": 1, "structure": "One Y lies on a 7-fold site of Zr, with 7 O at 2.17 to 2.37 Å. One Ti lies on a 7-fold site of Zr, with 7 O at 2.04 to 2.37 Å. Those two atoms are 4.06 Å apart. Its largest moments, in μB, are 0.89 on Ti."}}, {"method": "HSE06", "charge": -3, "stable_for_fermi_levels_eV": null, "net_spin_μB": 2, "structure": "One Ti lies on a 7-fold site of Zr, with 7 O at 2.15 to 2.32 Å. One Y lies on a 7-fold site of Zr, with 7 O at 2.18 to 2.36 Å. Those two atoms are 4.00 Å apart. Its largest moments, in μB, are 1.57 on Ti.", "energy_eV": {"HSE06": 2036.373}, "of_which_Kumagai_Oba_correction_eV": 0.879}], "search": {"charges_tried": [-5, -4, -3, -2, -1, 0, 1, 2], "r2SCAN_relaxations_in_the_small_cell": 467, "r2SCAN_relaxations_in_the_main_cell": 49, "HSE06_relaxations": 28}, "host_crystal": {"lattice": "relaxed in r²SCAN", "primitive_cell_Å": ["5.1540 0.0000 -0.0098", "0.0000 5.2256 0.0000", "-0.8618 0.0000 5.2606"], "atoms_Å": ["Zr 0.9036 0.2201 1.5249", "Zr 3.3885 5.0055 3.7259", "Zr 3.8195 2.8328 1.0956", "Zr 0.4727 2.3927 4.1552", "O -0.1904 3.8812 2.7459", "O 4.4826 1.3444 2.5049", "O 4.0516 1.2684 5.1352", "O 0.2405 3.9572 0.1156", "O 1.6574 0.8734 3.4432", "O 2.6348 4.3522 1.8076", "O 2.2039 3.4861 4.4379", "O 2.0883 1.7394 0.8129"], "static_permittivity_in_r2SCAN_xx_yy_zz": [22.5, 21.0, 16.8], "supercells": {"small": {"atoms": 72, "nearest_image_Å": 9.6}, "main": {"atoms": 144, "nearest_image_Å": 12.5, "matrix": [[-1, -2, -1], [1, -2, 1], [-2, 1, 1]], "k_point": [0.23, -0.23, 0.208]}, "large": {"atoms": 288, "nearest_image_Å": 16}}}, "notes_on_the_results": {"notes_with_values_in_HSE06_unless_they_name_another_method": ["Ti_Zr–Y_Zr(+1) has a state in which atoms of the host have joined or left their sites to take the further holes, which isn't counted. It would lie under the less positive charges for a Fermi level below 0.91 eV. The state that is given lies 0.79 eV above it.", "Ti_Zr–Y_Zr(+2) has a state in which atoms of the host have joined or left their sites to take the further holes, which isn't counted. It would lie under the less positive charges for a Fermi level below 0.69 eV.", "Ti_Zr(+2) has a state in which atoms of the host have joined or left their sites to take the further holes, which isn't counted. It would lie under the less positive charges for a Fermi level below 0.83 eV. The state that is given lies 1.04 eV above it.", "Ti_Zr(+3) has a state in which atoms of the host have joined or left their sites to take the further holes, which isn't counted. It would lie under the less positive charges for a Fermi level below 0.62 eV.", "Y_Zr(+1) has a state in which atoms of the host have joined or left their sites to take the further holes, which isn't counted. It would lie under the less positive charges for a Fermi level below 0.91 eV. The state that is given lies 1.03 eV above it.", "Y_Zr(+2) has a state in which atoms of the host have joined or left their sites to take the further holes, which isn't counted. It would lie under the less positive charges for a Fermi level below 0.67 eV.", "In HSE06 the host traps a hole by itself, 0.17 eV from the band's edge, so a further one that a defect holds no more than 0.05 eV deeper isn't counted."]}, "run_times": ["search of many r²SCAN relaxations, four at a time, in the small cell, 10 runs (72 atoms): 609 to 1,896 s each on 16 vCPUs (AMD EPYC).", "r²SCAN relaxation, in the main cell, 51 runs: 39 to 282 s each on 8 vCPUs (AMD EPYC, Intel Xeon).", "HSE06 band edges, in the primitive cell (12 atoms): 15 s on 32 vCPUs (AMD EPYC).", "r²SCAN band edges, in the primitive cell, 2 runs (12 atoms): 4 to 33 s each on 32 vCPUs (AMD EPYC).", "HSE06 relaxation, in the main cell, 29 runs: 6 to 29 s each on one H100.", "r²SCAN relaxation, in the large cell, 5 runs: 4 to 13 s each on one H100.", "PBE0 relaxation, in the main cell, 7 runs: 5 to 15 s each on one H100.", "PBE0 band edges, in the primitive cell (12 atoms): 13 s on 32 vCPUs (AMD EPYC)."]}